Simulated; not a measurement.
{"formula": "Ba3Ti2O7", "space_group": "Fmm2", "property": "shifts of the vibrations at Γ with pressure", "method": {"name": "harmonic modes at Γ, from force constants by perturbation theory in r²SCAN, in cells with 2% less and more volume, with the shape and atoms relaxed", "program": "The DFT code, with our own scripts for the modes and their slopes", "known_error": "In our tests on 14 insulators without moments, half of 62 measured slopes, all under 10 cm⁻¹ per GPa, were met within 0.4, and nine in ten within 1.1."}, "notes": ["A Grüneisen parameter is −d ln ν/d ln V, and a slope is that times the frequency over the bulk modulus, both at zero pressure and 0 K.", "In our tests, two codes' Grüneisen parameters differed by up to 0.15 for lines above 170 cm⁻¹, and mostly by up to 0.4 for those from 90 to 150, and none under 90 was compared. For a line near 90 cm⁻¹ that pressure softens fast, they were −5.9 and −4.4.", "Polar modes are taken at their transverse frequencies.", "The remaining notes are on the crystal's structure and ground state.", "The gap in r²SCAN is typically 20 to 30% too narrow, by our tests."], "structure": {"cell": {"a": 5.697, "b": 21.234, "c": 5.714}, "sites": [["Ba", "4a", 0, 0, 0], ["Ba", "8c", 0, 0.1835, 0.0014], ["Ti", "8c", 0, 0.095, 0.4882], ["O", "4a", 0, 0, 0.5147], ["O", "8c", 0, 0.1861, 0.5142], ["O", "16e", 0.245, 0.0945, 0.2659]], "relaxed_in": "r²SCAN", "starting_structure": "a calculated one from the Materials Project"}, "values": {"highest_mode_slope_cm-1_per_GPa": 4.0, "highest_mode_gruneisen_parameter": 0.64, "least_gruneisen_parameter_of_modes_from_50_cm-1": -7.19, "modes": [{"frequency_cm-1": 79, "symmetry": "A2", "allowed_in": "Raman", "gruneisen_parameter": 0.6, "slope_cm-1_per_GPa": 0.5, "kinetic_energy_and_motion": "Ba 84%"}, {"frequency_cm-1": 79, "symmetry": "B2", "allowed_in": "Raman and infrared", "gruneisen_parameter": 0.7, "slope_cm-1_per_GPa": 0.6, "kinetic_energy_and_motion": "Ba 84%"}, {"frequency_cm-1": 97, "symmetry": "B1", "allowed_in": "Raman and infrared", "gruneisen_parameter": 2.1, "slope_cm-1_per_GPa": 2.0, "kinetic_energy_and_motion": "Ba 99%"}, {"frequency_cm-1": 97, "symmetry": "A1", "allowed_in": "Raman and infrared", "gruneisen_parameter": 2.0, "slope_cm-1_per_GPa": 2.0, "kinetic_energy_and_motion": "Ba 99%"}, {"frequency_cm-1": 128, "symmetry": "A1", "allowed_in": "Raman and infrared", "gruneisen_parameter": 2.5, "slope_cm-1_per_GPa": 3.2, "kinetic_energy_and_motion": "Ba 91%"}, {"frequency_cm-1": 138, "symmetry": "B2", "allowed_in": "Raman and infrared", "gruneisen_parameter": 1.3, "slope_cm-1_per_GPa": 1.8, "kinetic_energy_and_motion": "Ba 94%"}, {"frequency_cm-1": 162, "symmetry": "B1", "allowed_in": "Raman and infrared", "gruneisen_parameter": 1.8, "slope_cm-1_per_GPa": 2.9, "kinetic_energy_and_motion": "O 60%, Ba 31%"}, {"frequency_cm-1": 166, "symmetry": "A1", "allowed_in": "Raman and infrared", "gruneisen_parameter": 2.1, "slope_cm-1_per_GPa": 3.5, "kinetic_energy_and_motion": "O 47%, Ba 34%, Ti 19%"}, {"frequency_cm-1": 175, "symmetry": "A2", "allowed_in": "Raman", "gruneisen_parameter": 1.55, "slope_cm-1_per_GPa": 2.7, "kinetic_energy_and_motion": "Ti 43%, O 41%, Ba 16%"}, {"frequency_cm-1": 176, "symmetry": "B2", "allowed_in": "Raman and infrared", "gruneisen_parameter": 1.58, "slope_cm-1_per_GPa": 2.8, "kinetic_energy_and_motion": "O 43%, Ti 41%, Ba 16%"}, {"frequency_cm-1": 181, "symmetry": "B2", "allowed_in": "Raman and infrared", "gruneisen_parameter": 2.01, "slope_cm-1_per_GPa": 3.7, "kinetic_energy_and_motion": "O 41%, Ba 34%, Ti 25%"}, {"frequency_cm-1": 213, "symmetry": "B1", "allowed_in": "Raman and infrared", "gruneisen_parameter": -7.19, "slope_cm-1_per_GPa": -15.4, "kinetic_energy_and_motion": "Ti 71%, O 25%; stretches Ti–O"}, {"frequency_cm-1": 223, "symmetry": "A2", "allowed_in": "Raman", "gruneisen_parameter": -6.32, "slope_cm-1_per_GPa": -14.1, "kinetic_energy_and_motion": "O 56%, Ti 44%; stretches Ti–O"}, {"frequency_cm-1": 231, "symmetry": "A1", "allowed_in": "Raman and infrared", "gruneisen_parameter": -0.36, "slope_cm-1_per_GPa": -0.8, "kinetic_energy_and_motion": "Ti 58%, O 38%"}, {"frequency_cm-1": 254, "symmetry": "A1", "allowed_in": "Raman and infrared", "gruneisen_parameter": -2.4, "slope_cm-1_per_GPa": -6.1, "kinetic_energy_and_motion": "O 54%, Ti 42%"}, {"frequency_cm-1": 254, "symmetry": "B2", "allowed_in": "Raman and infrared", "gruneisen_parameter": -3.9, "slope_cm-1_per_GPa": -9.9, "kinetic_energy_and_motion": "O 62%, Ti 38%; stretches Ti–O"}, {"frequency_cm-1": 268, "symmetry": "B1", "allowed_in": "Raman and infrared", "gruneisen_parameter": 0.0, "slope_cm-1_per_GPa": 0.0, "kinetic_energy_and_motion": "O 97%"}, {"frequency_cm-1": 280, "symmetry": "A2", "allowed_in": "Raman", "gruneisen_parameter": 0.22, "slope_cm-1_per_GPa": 0.6, "kinetic_energy_and_motion": "O 98%"}, {"frequency_cm-1": 286, "symmetry": "A1", "allowed_in": "Raman and infrared", "gruneisen_parameter": -2.67, "slope_cm-1_per_GPa": -7.7, "kinetic_energy_and_motion": "O 79%, Ti 20%"}, {"frequency_cm-1": 294, "symmetry": "B2", "allowed_in": "Raman and infrared", "gruneisen_parameter": -1.58, "slope_cm-1_per_GPa": -4.7, "kinetic_energy_and_motion": "O 86%"}, {"frequency_cm-1": 308, "symmetry": "B1", "allowed_in": "Raman and infrared", "gruneisen_parameter": 1.28, "slope_cm-1_per_GPa": 4.0, "kinetic_energy_and_motion": "O 100%"}, {"frequency_cm-1": 318, "symmetry": "A1", "allowed_in": "Raman and infrared", "gruneisen_parameter": 0.64, "slope_cm-1_per_GPa": 2.0, "kinetic_energy_and_motion": "O 100%"}, {"frequency_cm-1": 319, "symmetry": "B2", "allowed_in": "Raman and infrared", "gruneisen_parameter": 0.17, "slope_cm-1_per_GPa": 0.6, "kinetic_energy_and_motion": "Ti 50%, O 48%; stretches Ti–O"}, {"frequency_cm-1": 321, "symmetry": "A2", "allowed_in": "Raman", "gruneisen_parameter": 0.37, "slope_cm-1_per_GPa": 1.2, "kinetic_energy_and_motion": "O 100%"}, {"frequency_cm-1": 339, "symmetry": "B1", "allowed_in": "Raman and infrared", "gruneisen_parameter": 0.36, "slope_cm-1_per_GPa": 1.2, "kinetic_energy_and_motion": "O 100%"}, {"frequency_cm-1": 459, "symmetry": "A1", "allowed_in": "Raman and infrared", "gruneisen_parameter": 0.82, "slope_cm-1_per_GPa": 3.8, "kinetic_energy_and_motion": "O 95%"}, {"frequency_cm-1": 462, "symmetry": "B2", "allowed_in": "Raman and infrared", "gruneisen_parameter": 0.77, "slope_cm-1_per_GPa": 3.6, "kinetic_energy_and_motion": "O 92%"}, {"frequency_cm-1": 462, "symmetry": "A2", "allowed_in": "Raman", "gruneisen_parameter": 0.65, "slope_cm-1_per_GPa": 3.0, "kinetic_energy_and_motion": "O 99%; stretches Ti–O"}, {"frequency_cm-1": 477, "symmetry": "B1", "allowed_in": "Raman and infrared", "gruneisen_parameter": 0.62, "slope_cm-1_per_GPa": 3.0, "kinetic_energy_and_motion": "O 99%; stretches Ti–O"}, {"frequency_cm-1": 493, "symmetry": "B2", "allowed_in": "Raman and infrared", "gruneisen_parameter": -0.54, "slope_cm-1_per_GPa": -2.6, "kinetic_energy_and_motion": "O 100%; stretches Ti–O"}, {"frequency_cm-1": 514, "symmetry": "A1", "allowed_in": "Raman and infrared", "gruneisen_parameter": -0.6, "slope_cm-1_per_GPa": -3.1, "kinetic_energy_and_motion": "O 95%; stretches Ti–O"}, {"frequency_cm-1": 600, "symmetry": "A1", "allowed_in": "Raman and infrared", "gruneisen_parameter": 0.33, "slope_cm-1_per_GPa": 2.0, "kinetic_energy_and_motion": "O 68%, Ti 32%; stretches Ti–O"}, {"frequency_cm-1": 616, "symmetry": "B2", "allowed_in": "Raman and infrared", "gruneisen_parameter": 0.64, "slope_cm-1_per_GPa": 4.0, "kinetic_energy_and_motion": "O 99%; stretches Ti–O"}], "bulk_modulus_GPa": 100, "percent_change_of_axes_for_1_percent_of_volume": {"a": 0.37, "b": 0.19, "c": 0.44}}, "ground_state": {"method": "r²SCAN", "program": "dft", "energy_above_hull_meV_per_atom": 5, "magnetic_order": "none"}, "notes_on_the_results": {"notes": ["A separate calculation of its harmonic spectrum, by frozen waves, found no imaginary mode at its own wavevectors."]}, "run_times": {"this_property": ["r²SCAN relaxation in a fixed cell, 8 runs (12 atoms, 243 k-points): from 15 s (4 steps) to 26 s (6 steps) on 16 vCPUs (AMD EPYC), summing to 2.7 min.", "r²SCAN DFPT Γ-point phonons with their ground state, 3 runs (12 atoms, 96 k-points): 24 to 29 s each on 16 vCPUs (AMD EPYC), summing to 81 s.", "Together these used 65 vCPU-minutes."]}}